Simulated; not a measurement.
{"formula": "Zr2NbZn", "space_group": "P4/mmm", "property": "relaxed structure and formation energy", "method": {"name": "r²SCAN", "program": "dft", "known_error": "On alloys and other crystals with few anions or none in our tests, it missed measured formation enthalpies by 0.05 eV per atom and volumes by 1.5% on average. Its competing phases and elements may have used any of our builds. Put on one zero, their energies agreed within 0.13 meV per atom in nine of ten, but about one magnetic run in fifty ended in another state."}, "notes": ["A learned potential took the relaxation's first steps, and DFT finished it. No distortion of lower symmetry was looked for, except any that an order of spins or orbitals brings, so the crystal may be unstable against one.", "The hull is built from a list of measured and predicted phases of these elements, in the same method. Most of those were relaxed by a learned potential and then loosely by DFT, which in a few left the potential's cell as it was.", "In our tests the cohesive energies of 22 transition metals missed by 0.4 eV per atom on average, and a compound carries its elements' errors in proportion.", "The states at the Fermi level are averaged over about 0.1 eV.", "The formation energy is relative to ω-Zr (lower in r²SCAN than its usual form), bcc Nb and hcp Zn.", "Our list of phases has no other structure of this formula, so none was compared."], "values": {"formation_energy_eV_per_atom": -0.106, "energy_above_hull_meV_per_atom": 55, "cohesive_energy_eV_per_atom": 4.93, "band_gap_eV": 0.0, "states_at_fermi_level_per_eV_per_atom": 1.07, "unenhanced_sommerfeld_coefficient_mJ_per_K2_per_mol_of_atoms": 2.52, "density_g_per_cm3": 7.3, "volume_Å3_per_atom": 19.38, "magnetic_order": "none", "dimensions_of_bonding": 3, "is_polar": false, "nearest_neighbours_Å": {"Zr–Zn": 2.93, "Zr–Nb": 2.94}, "neighbours": {"Zr": "4 Zn at 2.93 Å, 4 Nb at 2.94 Å and 6 Zr (1 at 3.22, 1 at 3.24 and 4 at 3.46 Å)", "Nb": "8 Zr at 2.94 Å, 2 Zn at 3.23 Å and 4 Nb at 3.46 Å", "Zn": "8 Zr at 2.93 Å and 2 Nb at 3.23 Å"}, "shortest_distances_of_other_pairs_Å": {"Zn–Zn": 3.46}, "lowest_mixture_of_other_formulas": [{"formula": "ZrZn", "space_group": "Pm-3m", "share_of_atoms": 0.5, "formation_energy_eV_per_atom": -0.322, "structure_is_from": "the Materials Project"}, {"formula": "Nb", "share_of_atoms": 0.25}, {"formula": "Zr", "share_of_atoms": 0.25}], "energy_above_that_mixture_meV_per_atom": 55}, "structure": {"cell": {"a": 3.464, "c": 6.461}, "sites": [["Zr", "2g", 0, 0, 0.2509], ["Nb", "1c", 0.5, 0.5, 0], ["Zn", "1d", 0.5, 0.5, 0.5]], "relaxed_in": "r²SCAN", "before_relaxation": {"source": "a calculated one from the Alexandria database", "space_group": "P4/mmm", "cell": {"a": 3.498, "c": 6.428}, "sites": [["Zr", "2g", 0, 0, 0.2487], ["Nb", "1c", 0.5, 0.5, 0], ["Zn", "1d", 0.5, 0.5, 0.5]]}}, "notes_on_the_results": {"notes": ["No lower state came from starting with parallel or opposed spins."]}, "run_times": {"relaxation_and_ground_state": ["The learned potential PET-MAD, first guess at the structure, which DFT may not use (4 atoms): 18 s on 4 vCPUs (Intel Xeon).", "r²SCAN single point, 16 runs: from 4 s (4 atoms, 400 k-points, light settings) to 16 s (8 atoms, 250 k-points, spin-polarised, light settings) on 4 vCPUs (AMD EPYC), summing to 2.4 min.", "r²SCAN relaxation (4 atoms, 486 k-points, 6 steps): 11 s on 4 vCPUs (AMD EPYC).", "r²SCAN relaxation (4 atoms, 2,700 k-points, 6 steps): 11 s on 16 vCPUs (AMD EPYC).", "r²SCAN single point with band energies (4 atoms, 576 k-points, bands at 256 k-points): 10 s on 4 vCPUs (AMD EPYC).", "Together these used 15 vCPU-minutes."]}}